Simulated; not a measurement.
{"formula": "Hf4MnGa3", "space_group": "Pmm2", "property": "Bader charges", "method": {"name": "r²SCAN, with Bader's analysis of the density", "program": "our DFT code", "known_error": "In our tests on over 100 crystals, our DFT code's and VASP's mean charges of an element differed by 0.01 e in the median, and by about 0.3 e at most, in perchlorates, where our DFT code's match a calculation with all the electrons."}, "notes": ["Sites are numbered by element in the order of the structure's list, and are given only where an element's atoms differ by 0.05 e or more.", "A Bader charge is not an oxidation state: in a salt it's usually smaller, and in an alloy it also counts how the atoms share the space.", "Our own script averages the atoms' charges, and gives any maximum of the density on a bond between two like atoms of a non-metal or metalloid to those atoms.", "Electrons between the atoms, as in an electride, count as an atom's unless the density has a maximum there.", "The values leave out spin–orbit coupling.", "The remaining notes are on the crystal's structure and ground state.", "r²SCAN can give a metal moments that are too large, or that the real one lacks, and can choose the wrong order."], "values": {"mean_charges_e": {"Hf": 1.3, "Mn": -1.02, "Ga": -1.39}, "charges_of_unlike_sites_e": {"Hf1": 1.33, "Hf2": 1.33, "Hf3": 1.32, "Hf4": 1.22, "Ga1": -1.54, "Ga2": -1.31, "Ga3": -1.32}, "mean_basin_volumes_Å3": {"Hf": 16.3, "Mn": 19.3, "Ga": 20.8}}, "structure": {"cell": {"a": 3.739, "b": 3.864, "c": 10.182}, "sites": [["Hf", "1a", 0, 0, 0], ["Hf", "1b", 0, 0.5, 0.2982], ["Hf", "1c", 0.5, 0, 0.5026], ["Hf", "1d", 0.5, 0.5, 0.7969], ["Mn", "1a", 0, 0, 0.7285], ["Ga", "1b", 0, 0.5, 0.5708], ["Ga", "1c", 0.5, 0, 0.2291], ["Ga", "1d", 0.5, 0.5, 0.0736]], "relaxed_in": "r²SCAN", "starting_structure": "a calculated one from the Alexandria database"}, "ground_state": {"method": "r²SCAN", "program": "our DFT code", "energy_above_hull_meV_per_atom": 71, "magnetic_order": "antiferromagnetic"}, "run_times": {"this_property": ["Our DFT code, r²SCAN single point with Bader charges (16 atoms, 308 k-points, spin-polarised): 81 s on 16 vCPUs (AMD EPYC)."]}}